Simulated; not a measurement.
{"property": "adsorption energy", "adsorbate": "Hhfac", "adsorbate_name": "hexafluoroacetylacetone (enol)", "adsorbate_formula": "C5H2F6O2", "surface": "Ru(0001), with a full layer of H in fcc hollows", "series": ["Adsorption of the β-diketones on Ru(0001), with a full layer of H in fcc hollows, changing the end groups", "Adsorption of Hhfac on Ru(0001), changing how the surface is ended"], "definition": "The energy of the slab with one adsorbate, less those of the relaxed clean slab and the free adsorbate, so that a negative one means binding. It has no zero-point, thermal or spin–orbit term.", "method": "Plane-wave PAW DFT, with a dipole correction and Gaussian smearing of 0.2 eV, extrapolated to none. r²SCAN+rVV10 relaxed the slabs at a cutoff of 570 eV with a shifted 2×2 mesh, and their energies are single points with a shifted 3×3 mesh. rev-vdW-DF2 and vdW-DF2 each relaxed the lowest structure and its references again, with no search of its own (so a looser form may be lower in it) and with the slab scaled to its own lattice, at 510 eV (570 for vdW-DF2). The free adsorbate is in a box, at Γ with 0.01 eV of smearing, relaxed from a conformer that the learned potential OrbMol chose. The DFT code's cutoffs are the middle of a smooth edge, and its single points have its search for lower electronic states. The slab's runs have no spin.", "slab": "The slab was cut from the bulk crystal, with 4 atomic layers. The lowest 2 are held at the bulk's places. Its cell has 64 Ru and 16 H, and one adsorbate on one side, which is 0.99 per nm².", "search": "The learned potential PET-MAD with D3 and another learned potential proposed poses from 240 starts and 48 further moves. DFT took a few steps in 9 trials, and went on to relax 4. The search was for the whole molecule, and didn't look for its reactions, whose products may lie much lower. Starts were put in contact, so a barrier may lie between the gas and a structure here.", "known_errors": "This sort of face wasn't checked against measurements. On others r²SCAN+rVV10 mostly bound small adsorbates too strongly, with mean errors of 23% for atoms, radicals and CO on bare metals, 31% for other molecules there and 41% on bare conducting compounds. Against the RPA on its own structures, on Cu, Ru, Mo and TiN, r²SCAN+rVV10 bound molecules more strongly by 0.42 eV on average (44%, in 38 cases), and atoms and radicals by 0.45 eV (12%, in 17). rev-vdW-DF2 did so by 21% and 13%. In 70 random cases, two searches that were at least as thorough as this one differed by over 0.05 eV in five (by up to 1.2 eV, or about 50%), and in a sixth only one of them found a minimum with the molecule whole. So a lower structure is missed in a few per cent or more. In 25 cases, 1.3 to 2 times the area moved the energy by 0.02 eV on average (1%), and 0.19 at most. On ten metallic faces two more held layers moved CO's and O's energies by 0.06 eV on average (2%), and by 0.13 at most.", "adsorption_energy_eV": {"r²SCAN+rVV10": -0.68, "rev-vdW-DF2": -0.52, "vdW-DF2": -0.53}, "agreement": "The 3 functionals agree on the sign. They span 0.16 eV, or 24% of r²SCAN+rVV10's value.", "log10_of_the_desorption_rate_per_s": {"about": "Only an estimate, which takes the binding energy for the barrier. Its prefactor of 1e16 per second is assumed, and could be off by two or three powers of ten. Each 0.1 eV of error in the energy is about another, and r²SCAN+rVV10 mostly binds too strongly, so the true rate is probably higher, and may lie outside the range. A reaction may come first.", "150 °C": {"r²SCAN+rVV10": 8, "range_over_the_functionals": [8, 10]}, "300 °C": {"r²SCAN+rVV10": 10, "range_over_the_functionals": [10, 11]}}, "in_r²SCAN+rVV10": {"geometry": {"about": "A bond here is a distance within 0.4 Å of the sum of two covalent radii, or 0.3 Å with H.", "binding": "No atom of it is within bonding distance of the surface, and it has no ordinary hydrogen bond.", "pair_that_comes_nearest_to_a_bond_ang": {"adsorbate F to surface Ru": 3.54}, "height_of_its_lowest_F_over_the_outermost_Ru_ang": 3.44, "its_most_changed_bonds_free_and_adsorbed_ang": {"C–F": [[1.324, 1.343], [1.345, 1.329], [1.338, 1.343], [1.337, 1.333]]}, "largest_move_in_the_slab_but_for_H_ang": {"Ru": 0.0}, "shortest_distance_to_its_periodic_images_ang": 3.73}, "parts_of_the_energy_eV": {"straining_the_slab": 0.0, "straining_the_adsorbate": 0.03, "between_its_periodic_images_without_the_slab": -0.02, "joining_the_two_in_those_shapes": -0.69}, "rVV10's_term_within_the_whole_eV": -0.56, "bader_charges_e": {"net_on_the_adsorbate's_atoms": -0.06}, "dipole_of_the_free_adsorbate_debye": 0.79, "work_function_clean_and_covered_eV": [5.08, 5.07], "d_band_centre_of_the_clean_site_from_the_fermi_level_eV": {"Ru": -1.82}, "structure": {"about": "In Å, from the slab's nearest atom, with z along the outward normal.", "cell_ang": [[10.788, 0.0, 0.0], [-5.394, 9.343, 0.0], [0.0, 0.0, 28.0]], "adsorbate": ["O 4.08 0.44 2.61", "C 4.06 -0.78 2.79", "C 2.86 -1.56 2.88", "C 1.68 -0.88 2.86", "O 1.56 0.41 2.70", "C 0.35 -1.58 3.11", "F -0.64 -1.03 2.41", "F 0.04 -1.48 4.42", "F 0.42 -2.88 2.80", "C 5.40 -1.50 3.04", "F 5.60 -1.59 4.37", "F 5.38 -2.75 2.55", "F 6.42 -0.85 2.50", "H 2.89 -2.63 3.01", "H 2.51 0.75 2.60"], "nearest_atoms_of_the_slab": ["H 0.00 0.00 0.00", "H 2.69 -0.01 0.00", "H 5.40 -0.01 0.00", "H -1.35 -2.34 0.01", "H 4.05 -2.34 0.01", "H 6.74 -2.34 0.00", "H 1.34 -2.34 0.01", "H 8.09 -0.01 0.01", "H 5.39 -4.68 0.01", "H 4.05 2.34 0.01", "H 1.35 2.33 0.01", "H 0.00 -4.68 0.01", "Ru 0.00 -1.56 -1.03", "H 2.70 -4.67 0.01", "Ru 4.04 0.78 -1.02", "Ru 5.39 -1.56 -1.03", "Ru 1.35 0.78 -1.02", "Ru 6.74 0.77 -1.03"]}}, "as_the_other_functionals_relaxed_it": {"rev-vdW-DF2": {"lattice_longer_by_percent": 0.5, "distance_from_its_F_to_Ru_ang": 3.63}, "vdW-DF2": {"lattice_longer_by_percent": 3.6, "distance_from_its_F_to_Ru_ang": 3.56}}, "orbital_levels_from_the_vacuum_eV": {"about": "An empty level within 1.2 eV of the vacuum is left out.", "r²SCAN+rVV10": {"free_adsorbate": {"highest_filled": -7.6, "lowest_empty": -3.84}}}, "runs_below": "They are those on the slab with its adsorbate, and any that ran out of memory. The references' had like inputs, and are left out with their warnings. The first steps were stopped after six on purpose, which the DFT code can call a failure.", "run_times": ["relaxations with a learned potential, and not DFT (95 atoms): 30 s on one shared H100.", "search for poses with the learned potential PET-MAD-S 1.6.0 and D3 (95 atoms): 771 s on 16 vCPUs (Intel Xeon).", "r²SCAN+rVV10 first steps from several poses in the DFT code, 3 runs (95 atoms): 680 to 4,612 s each on 8 vCPUs (Intel Xeon).", "r²SCAN+rVV10 relaxation, 4 runs (95 atoms): 238 to 453 s each on 8 vCPUs (AMD EPYC, Intel Xeon).", "r²SCAN+rVV10 single point, 3 runs (95 atoms): 557 to 865 s each on 8 vCPUs (AMD EPYC, Intel Xeon).", "rev-vdW-DF2 relaxation (95 atoms): 374 s on 8 vCPUs (AMD EPYC).", "rev-vdW-DF2 single point (95 atoms): 102 s on 8 vCPUs (AMD EPYC).", "vdW-DF2 relaxation (95 atoms): 1,405 s on 8 vCPUs (Intel Xeon).", "vdW-DF2 single point (95 atoms): 498 s on 8 vCPUs (Intel Xeon)."]}